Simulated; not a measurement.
{"formula": "K2Be3Mn2F12", "space_group": "P2_13", "property": "refractive index and optical absorption", "method": {"name": "r²SCAN+U by independent particles, moved to HSE06's gap, without excitons, local fields, phonons or spin–orbit coupling", "program": "dft", "known_error": "We have no test on magnets, and in our tests on 54 other crystals with direct gaps over 1.2 eV, it missed the refractive index measured below the gap by 3% on average."}, "notes": ["In a magnet one shift for all transitions is crude, and those within an ion's own shell, which colour many such crystals, are missing.", "The onsets share the error of HSE06's gap. We have no test on such salts of divalent manganese, and in our tests on ten ionic halides without moments, to which it gave 4 to 6 eV, HSE06 was 1.1 to 2.6 eV narrower than the measured band gap.", "The remaining notes are on the crystal's structure and ground state.", "In our tests on five chlorides and bromides, the gap in r²SCAN with a U was up to 1.5 eV too narrow. We have tested no fluoride, whose gap may be several eV too narrow.", "r²SCAN+U can choose the wrong magnetic order, or give one to a crystal that really has none."], "caution": "The crystal's structure or ground state is in some doubt; see the notes after the results.", "values": {"refractive_index_at_long_wavelengths": 1.38, "electronic_permittivity": 1.91, "refractive_index_at_589_nm": 1.39, "abbe_number": 100, "onset_of_direct_absorption_at_1_per_μm_eV": 7.31, "onset_above_band_gap_eV": 1.55, "onset_of_direct_absorption_at_10_per_μm_eV": 9.53, "direct_absorption_at_589_nm_per_μm": 0, "efficiency_of_an_ideal_solar_cell_0.5_μm_thick_by_direct_absorption_percent": 0.0}, "structure": {"cell": {"a": 10.121}, "sites": [["K", "4a", 0.0472, 0.0472, 0.0472], ["K", "4a", 0.8059, 0.8059, 0.8059], ["Be", "12b", 0.012, 0.2218, 0.3746], ["Mn", "4a", 0.3289, 0.3289, 0.3289], ["Mn", "4a", 0.5897, 0.5897, 0.5897], ["F", "12b", 0.0075, 0.0836, 0.7316], ["F", "12b", 0.0097, 0.0802, 0.3172], ["F", "12b", 0.0428, 0.8211, 0.2274], ["F", "12b", 0.0821, 0.8474, 0.7601]], "relaxed_in": "r²SCAN+U (U = 1.7 eV on Mn)", "starting_structure": "a measured one from the Crystallography Open Database"}, "ground_state": {"method": "r²SCAN+U", "program": "dft", "energy_above_hull_meV_per_atom": 5, "magnetic_order": "ferrimagnetic", "kind_of_order_is_decided_in_this_method": false}, "notes_on_the_results": {"notes": ["Every transition is moved up by 1.12 eV, which makes the least direct gap 5.86 eV, as in HSE06. The band gap in HSE06 is 5.77 eV, and without a phonon or the flip of a spin nothing is absorbed between the two.", "The transition across r²SCAN+U's least direct gap, at Γ, is forbidden or nearly so: its Kane energy 2|p|²/m is under 0.01 eV. No transition at that point up to 3.0 eV higher has a mean Kane energy of 1 eV.", "Direct absorption that is under 1 per μm, but can still matter in a thick piece, begins at the least direct gap of 5.86 eV.", "Up to 13 eV, the mean ε₂, smoothed by 0.1 eV, has a peak of 1.0 at 11.1 eV.", "The remaining notes are on the crystal's structure and ground state.", "The magnetic order is undecided, since the lowest states are too close to rank with confidence. Its opposed Mn moments are equal, as in an antiferromagnet, and it counts as ferrimagnetic only because no symmetry relates their sites."]}, "run_times": {"this_property": ["HSE06 single point with band energies (76 atoms, 4 k-points, bands at 2 k-points, spin-polarised): 58 s on 32 vCPUs (Intel Xeon).", "r²SCAN+U single point with independent-particle optics (76 atoms, 54 k-points, 538 bands, k·p interpolation between the k-points, spin-polarised): 5.3 min on 16 vCPUs (Intel Xeon).", "r²SCAN+U single point with independent-particle optics (76 atoms, 54 k-points, 1 k-point for the optics, 180 empty bands, spin-polarised): 5.5 min on 16 vCPUs (AMD EPYC).", "Together these used 3.4 vCPU-hours."]}}